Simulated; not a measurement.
{"material": "amorphous Sn₄₅Zn₃₆In₁₉ oxide", "family": "amorphous oxide semiconductors", "design": {"base": "Sn", "second": "In", "second_percent": 19, "third": "Zn", "third_percent": 36, "fourth": null, "fourth_percent": 0}, "nominal_atomic_percent": {"In": 7.47, "O": 60.71, "Sn": 17.68, "Zn": 14.15}, "method": "One cell of this glass, which learned potentials quenched from the melt and DFT then relaxed. One cell's values scatter about the glass's. Springs kept the hot anions from pairing. So fast a quench leaves more disorder than a real glass has, and the composition may really crystallise or unmix. VASP then calculated the cells in r²SCAN+rVV10 at one k-point, without spin. A cell counts as relaxed if no force is over 0.15 eV/Å. A learned potential proposes how the ions follow a strain or a field, and directions in which it slides are pinned. That can leave one cell's modulus a fifth too high. The moduli are Voigt's averages, an upper bound. Neighbours are counted within 1.32 times the cation's usual distance to its three nearest anions, and their means are over the cations. The mean bond length averages each kind of bond's median. The formation energy is from the elements' crystals and molecules, whose runs had their own cutoff and k-meshes, with no correction. The electrons' responses are plain r²SCAN's. ε∞ is from our DFT code, by perturbation theory on a 3×3×3 mesh, with the cells as VASP had relaxed them. The ions' part of κ is VASP's, with Born charges from a finite field at one k-point. The spectrum is VASP's, of independent electrons on a 3×3×3 mesh, with the empty bands raised by HSE06's shift. Tauc's line is fitted where α is 30,000 to 200,000 per cm, and no gap is given where it ends well below the cells' lowest transitions. The index is at 633 nm, from our DFT code's ε∞, with that spectrum's dispersion.", "check_against_measurements": {"summary": "Against measurements on dense films and bulk glasses of oxides and oxynitrides, this method's mean error, and its root-mean-square error in a change, were: density 1% low and 5% (45 cases); Young's modulus 18% low and 21% (29 cases); index 1% high and 3% (34 cases); dielectric constant κ 3% low and 37% (76 cases); Tauc gap 13% low and 23% (31 cases, and 1 with no value). Over amorphous materials of all sorts, they were 1% high and 2% for 50 bond lengths, and 1% high and 13% for 53 coordination numbers. No formation energy or thermal conductivity was compared. Those cases had ε∞ from VASP's finite field at one k-point, so the index and κ with our DFT code's ε∞ haven't been compared with measurements.", "properties": {"density": {"bar": "met", "least_change_taken_as_resolved": "12%"}, "Young's modulus": {"bar": "missed, with an error in a change of 21% (23% among films), against a bar of 11% and 64% for predicting no change", "least_change_taken_as_resolved": "26%"}, "refractive index": {"bar": "missed, with an error in a change of 4.1% among films, against a bar of 3.5% and 19% for predicting no change", "least_change_taken_as_resolved": "7%"}, "dielectric constant κ": {"bar": "missed, with an error in a change of 37% (45% among films), against a bar of 15% and 90% for predicting no change", "least_change_taken_as_resolved": "57%"}, "mean bond length": {"bar": "missed, with an error in a change of 2.7% among films, against a bar of 2% and 22% for predicting no change", "least_change_taken_as_resolved": "4%"}, "mean coordination number": {"bar": "missed, with an error in a change of 13% (15% among films), against a bar of 10% and 69% for predicting no change", "least_change_taken_as_resolved": "17%"}}}, "atoms_in_the_cell": {"In": 8, "O": 63, "Sn": 18, "Zn": 15}, "density_g_per_cm3": 6.412, "youngs_modulus_gpa": 122.74, "mean_coordination": 5.268, "mean_bond_length_angstrom": 2.072, "formation_energy_ev_per_atom": -1.728, "static_dielectric_constant": 14.846, "refractive_index": 2.13, "bulk_modulus_gpa": 122.996, "shear_modulus_gpa": 46.016, "electronic_dielectric_constant": 4.299, "hse06_gap_between_levels_at_gamma_ev": 2.29, "failures": [], "structure_from_the_learned_potential": {"cubic_cell_side_angstrom": 10.95, "positions_angstrom": {"In": [[4.225, 1.196, 0.845], [1.14, 7.604, 4.646], [4.155, 8.101, 5.978], [6.94, 1.51, 9.326], [1.417, 5.338, 7.098], [2.704, 10.58, 3.305], [6.671, 4.949, 9.75], [6.487, 6.503, 2.333]], "O": [[2.583, 8.28, 9.47], [5.783, 0.055, 8.28], [0.158, 9.104, 5.922], [0.006, 7.768, 0.253], [3.331, 9.639, 7.142], [5.299, 8.336, 9.378], [2.072, 4.693, 9.031], [0.236, 5.599, 5.016], [9.568, 0.986, 5.069], [5.376, 6.424, 5.639], [3.045, 6.261, 0.625], [5.201, 7.743, 1.234], [6.189, 8.257, 3.652], [2.421, 9.086, 1.524], [6.143, 0.099, 5.11], [6.149, 8.647, 6.713], [4.5, 5.75, 2.986], [8.011, 6.259, 3.941], [2.468, 1.157, 1.881], [6.325, 1.456, 0.4], [0.689, 3.287, 6.438], [7.944, 3.599, 10.768], [8.017, 6.539, 9.337], [2.712, 3.869, 4.375], [3.397, 4.366, 6.76], [10.615, 5.443, 2.198], [1.869, 6.505, 3.001], [8.326, 6.446, 1.195], [10.827, 1.076, 7.886], [5.552, 3.201, 5.372], [7.086, 1.805, 3.206], [9.41, 1.549, 1.736], [10.509, 8.309, 3.471], [2.261, 10.804, 9.757], [8.453, 10.202, 2.82], [0.612, 2.194, 10.755], [7.903, 9.099, 0.237], [3.873, 3.134, 10.716], [4.829, 0.121, 2.788], [8.347, 9.393, 8.105], [10.858, 10.562, 0.587], [1.917, 4.089, 1.573], [10.517, 5.048, 10.384], [8.295, 3.93, 2.479], [10.786, 6.552, 7.778], [4.819, 5.532, 9.118], [2.261, 7.179, 6.421], [8.656, 0.649, 10.064], [7.897, 1.382, 7.257], [2.964, 2.04, 7.977], [8.779, 3.822, 7.796], [4.824, 2.882, 2.383], [5.969, 3.239, 8.526], [8.485, 6.775, 6.532], [0.073, 2.815, 3.206], [8.426, 9.306, 5.492], [0.022, 9.165, 8.714], [8.796, 3.461, 5.284], [3.323, 1.155, 4.895], [4.669, 10.44, 10.799], [5.909, 4.829, 0.911], [3.151, 8.634, 4.115], [0.589, 0.007, 3.345]], "Sn": [[3.881, 4.478, 1.391], [9.959, 10.063, 4.282], [9.036, 2.328, 3.623], [9.789, 8.235, 7.203], [8.837, 10.725, 0.899], [1.101, 4.556, 3.42], [3.874, 3.772, 8.714], [2.56, 2.613, 6.029], [4.059, 9.985, 8.968], [5.216, 1.643, 4.158], [9.797, 2.342, 6.791], [7.092, 7.515, 5.263], [6.752, 2.998, 1.539], [0.533, 1.37, 1.644], [7.088, 10.5, 6.752], [1.282, 9.256, 10.727], [9.289, 4.656, 0.895], [3.501, 7.547, 2.292]], "Zn": [[1.047, 6.338, 0.965], [5.995, 9.122, 0.175], [6.978, 3.196, 6.706], [3.92, 6.985, 9.961], [4.451, 4.857, 4.964], [1.378, 1.422, 9.088], [9.562, 5.336, 8.65], [1.234, 3.95, 10.556], [9.822, 10.734, 8.866], [9.447, 6.996, 2.752], [1.67, 8.714, 7.683], [9.245, 5.35, 5.326], [6.921, 7.947, 8.492], [6.542, 10.122, 3.363], [9.088, 7.621, 10.714]]}}, "structure_relaxed_by_dft": {"cubic_cell_side_angstrom": 10.931, "positions_angstrom": {"In": [[4.206, 1.192, 0.828], [1.141, 7.594, 4.647], [4.152, 8.088, 5.972], [6.921, 1.509, 9.308], [1.421, 5.331, 7.082], [2.697, 10.561, 3.293], [6.675, 4.938, 9.723], [6.478, 6.481, 2.325]], "O": [[2.576, 8.276, 9.456], [5.756, 0.073, 8.248], [0.154, 9.083, 5.935], [10.923, 7.767, 0.271], [3.324, 9.638, 7.119], [5.284, 8.324, 9.346], [2.078, 4.693, 9.011], [0.249, 5.59, 5.027], [9.554, 0.992, 5.069], [5.38, 6.409, 5.634], [3.024, 6.241, 0.62], [5.183, 7.716, 1.222], [6.18, 8.236, 3.632], [2.413, 9.078, 1.524], [6.133, 0.097, 5.098], [6.138, 8.635, 6.691], [4.497, 5.73, 2.981], [8.012, 6.253, 3.926], [2.458, 1.156, 1.872], [6.314, 1.452, 0.4], [0.687, 3.272, 6.433], [7.941, 3.584, 10.752], [8.012, 6.528, 9.309], [2.708, 3.851, 4.364], [3.401, 4.35, 6.742], [10.6, 5.442, 2.202], [1.874, 6.49, 3.016], [8.307, 6.418, 1.179], [10.814, 1.06, 7.861], [5.544, 3.193, 5.353], [7.07, 1.793, 3.2], [9.377, 1.58, 1.728], [10.49, 8.302, 3.48], [2.262, 10.801, 9.762], [8.444, 10.205, 2.822], [0.59, 2.183, 10.733], [7.891, 9.088, 0.253], [3.861, 3.128, 10.687], [4.816, 0.114, 2.772], [8.33, 9.375, 8.098], [10.83, 10.549, 0.609], [1.912, 4.06, 1.57], [10.529, 5.052, 10.397], [8.259, 3.938, 2.498], [10.781, 6.537, 7.794], [4.821, 5.526, 9.098], [2.268, 7.169, 6.418], [8.633, 0.658, 10.05], [7.89, 1.375, 7.246], [2.967, 2.026, 7.967], [8.775, 3.798, 7.819], [4.81, 2.873, 2.377], [5.961, 3.235, 8.5], [8.481, 6.763, 6.519], [0.056, 2.827, 3.203], [8.406, 9.297, 5.477], [0.02, 9.15, 8.726], [8.762, 3.465, 5.291], [3.315, 1.141, 4.886], [4.673, 10.425, 10.775], [5.892, 4.815, 0.892], [3.154, 8.623, 4.109], [0.587, 0.018, 3.357]], "Sn": [[3.872, 4.464, 1.388], [9.941, 10.052, 4.29], [9.005, 2.331, 3.628], [9.773, 8.207, 7.221], [8.812, 10.727, 0.902], [1.105, 4.557, 3.413], [3.879, 3.767, 8.69], [2.557, 2.599, 6.018], [4.047, 9.975, 8.949], [5.204, 1.632, 4.148], [9.777, 2.335, 6.784], [7.09, 7.506, 5.245], [6.738, 2.993, 1.536], [0.523, 1.383, 1.651], [7.075, 10.483, 6.74], [1.271, 9.249, 10.713], [9.283, 4.627, 0.912], [3.485, 7.529, 2.286]], "Zn": [[1.025, 6.291, 0.883], [5.985, 9.095, 0.169], [6.97, 3.199, 6.686], [3.909, 6.971, 9.936], [4.456, 4.849, 4.946], [1.371, 1.418, 9.064], [9.569, 5.307, 8.657], [1.26, 3.919, 10.528], [9.8, 10.719, 8.859], [9.442, 7.003, 2.719], [1.66, 8.72, 7.657], [9.241, 5.349, 5.305], [6.902, 7.921, 8.468], [6.526, 10.103, 3.341], [9.065, 7.615, 10.687]]}}, "run_times": ["r²SCAN response to a field in our DFT code, 4 runs (97 to 104 atoms): 27 to 36 s each on one H100."]}